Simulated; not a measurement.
{"formula": "C18H12N2O2Pt", "space_group": "P2_1/c", "property": "spin–orbit splittings at the band edges", "method": {"name": "r²SCAN with spin–orbit coupling", "program": "dft", "known_error": "In our tests on 11 semiconductors with no atom heavier than tellurium, r²SCAN's split-off energies were typically 5% under the measured ones (in Carrier and Wei, arXiv:cond-mat/0403409), while its gaps are usually too narrow, and its spin splittings have had only one test against measurement (Sakano et al., arXiv:1205.3005)."}, "notes": ["The bands, and so the gap, were made self-consistent with spin–orbit coupling, with no atom moved.", "The crystal has an inversion, which with time reversal keeps every level twofold, so no band's spins are split.", "Coordinates of k are in the reciprocal axes of the conventional cell."], "caution": "The crystal's structure or ground state is in some doubt; see the notes after the results.", "structure": {"cell": {"a": 11.287, "b": 4.601, "c": 14.837, "beta": 119.68}, "sites": [["N", "4e", 0.1156, 0.2176, 0.6101], ["H", "4e", 0.0365, 0.2351, 0.2077], ["H", "4e", 0.1945, 0.5963, 0.3358], ["H", "4e", 0.2935, 0.0972, 0.4009], ["H", "4e", 0.3669, 0.6525, 0.8029], ["H", "4e", 0.4583, 0.731, 0.518], ["H", "4e", 0.4648, 0.5854, 0.681], ["Pt", "2a", 0, 0, 0], ["C", "4e", 0.1117, 0.1515, 0.6956], ["C", "4e", 0.2014, 0.553, 0.2668], ["C", "4e", 0.2021, 0.1656, 0.4955], ["C", "4e", 0.2078, 0.0832, 0.5897], ["C", "4e", 0.2949, 0.0365, 0.4719], ["C", "4e", 0.2959, 0.6893, 0.2486], ["C", "4e", 0.3018, 0.6249, 0.1578], ["C", "4e", 0.3882, 0.6702, 0.0392], ["C", "4e", 0.3932, 0.7523, 0.1306], ["O", "4e", 0.1099, 0.1421, 0.9357]], "relaxed_in": "r²SCAN+rVV10", "starting_structure": "a measured one from the Crystallography Open Database"}, "values": {"r²SCAN_gap_without_the_coupling_eV": 1.55, "r²SCAN_gap_with_the_coupling_eV": 1.5, "valence_top_at": "zone-boundary point k = (0.5, 0.5, −0.5)", "conduction_bottom_at": "zone-boundary point k = (0.5, 0, 0)", "valence_spin_splitting_meV": 0, "valence_spin_splitting_coefficient_α_eV_Å": 0, "conduction_spin_splitting_meV": 0, "conduction_spin_splitting_coefficient_α_eV_Å": 0}, "ground_state": {"method": "r²SCAN+rVV10", "program": "dft", "energy_above_hull_meV_per_atom": 208, "magnetic_order": "none"}, "notes_on_the_results": {"notes": ["Without the coupling, neither edge is a threefold level that lies clear of the other bands, so no split-off energy is given.", "The remaining notes are on the crystal's structure and ground state.", "In our tests on crystals of molecules, so narrow a gap in r²SCAN+rVV10 was typically 25 to 40% narrower than HSE06's."]}, "run_times": {"this_property": ["r²SCAN single point, 2 runs (70 atoms): 12 s (16 k-points) and 12 s (60 k-points) on 16 vCPUs.", "r²SCAN single point with band energies, 2 runs (70 atoms, 16 k-points): 13 s (bands at 36 k-points) and 14 s (bands at 45 k-points) on 16 vCPUs (AMD EPYC).", "r²SCAN+SOC single point with band energies (70 atoms, 16 k-points, with a search for the band edges over many further k-points): 19 s on 16 vCPUs (AMD EPYC).", "Together these used 19 vCPU-minutes."]}}